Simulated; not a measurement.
{"formula": "CsAuI3", "space_group": "I4/mmm", "property": "relaxed structure and ground state", "method": {"name": "rev-vdW-DF2", "program": "VASP 6.6.1", "in_general": "The crystal is relaxed with density functional theory in VASP, a plane-wave PAW code, using rev-vdW-DF2, a nonlocal van der Waals functional, with spin. DFT starts from a learned potential's guess (PET-MAD or PET-OMat) where that lies near the starting structure, and from the starting structure too where the guess goes far. A few collinear magnetic orders are tried wherever a moment survives, and the relaxation keeps the starting symmetry unless such an order lowers it. All this is at 0 K, for perfectly ordered crystals, without zero-point energy, spin–orbit coupling or a Hubbard U. VASP gives the energies, forces and stresses, and our own optimiser moves the atoms and the cell, with the stress corrected for the finite cutoff.", "as_run": ["These runs have the PAW file I_sv_GW, which has I's 4s, 4p and 4d shells in the valence, though most of our runs in VASP freeze those."], "caveats": ["Spin–orbit coupling, which is left out, may narrow or close this gap. In our tests on 207 iodides, pooled over methods from PBE and r²SCAN to hybrids and G₀W₀, it took 0.2 eV off the gap in the median, and up to 0.5."]}, "values": {"volume_Å3_per_atom": 41.0, "density_g_per_cm3": 5.76, "formation_energy_eV_per_atom": -0.732, "band_gap_eV": 0.44, "least_direct_gap_eV": 0.46, "magnetic_order": "none"}, "structure": {"cell": {"a": 8.253, "c": 12.04}, "sites": [["Cs", "4d", 0, 0.5, 0.25], ["Au", "2a", 0, 0, 0], ["Au", "2b", 0, 0, 0.5], ["I", "4e", 0, 0, 0.2189], ["I", "8h", 0.2682, 0.2682, 0]], "relaxed_in": "rev-vdW-DF2", "starting_structure": "a measured one from the Crystallography Open Database", "before_relaxation": {"space_group": "I4/mmm", "cell": {"a": 8.284, "c": 12.092}, "sites": [["Cs", "4d", 0, 0.5, 0.25], ["Au", "2a", 0, 0, 0], ["Au", "2b", 0, 0, 0.5], ["I", "4e", 0, 0, 0.2139], ["I", "8h", 0.2742, 0.2742, 0]]}}, "measured": ["Measured at 297 K: a = 8.284 Å and c = 12.092 Å (Matsushita et al., Acta Crystallographica C, 1997; COD 2006239). The relaxed volume is 1.2% smaller. In the measured cell, the relaxed fractional coordinates put every atom within 0.07 Å of its measured place."], "notes_on_the_results": {"notes": ["Relaxed CsAuI₃: space group I4/mmm, 10 atoms in the primitive cell, 41.00 Å³ per atom, 5.76 g/cm³", "Neighbours: Cs has 12 I (4 at 4.14 and 8 at 4.20 Å) [CsI₁₂ cuboctahedron]. Au1 has 6 I (2 at 2.64 and 4 at 3.13 Å, the nearest two 180° apart). Au2 has 6 I (4 at 2.71 and 2 at 3.38 Å) [AuI₄ square]. I1 has 2 Au at 2.64 and 3.38 Å (180° apart) and 4 Cs at 4.14 Å. I2 has 2 Au at 2.71 and 3.13 Å (180° apart) and 4 Cs at 4.20 Å.", "Formation energy: −0.732 eV per atom, from bcc Cs (space group Im-3m), fcc Au (space group Fm-3m) and solid I₂ (space group Cmce).", "Magnetism: no moments survive from a start with parallel spins.", "Band gap (rev-vdW-DF2): 0.44 eV, indirect, from a point near k = (0.41, 0, 0.03) to a point near k = (0.49, 0, 0.02). At their nearest, the two edges' k-points lie 0.06 Å⁻¹ apart. The least direct gap is 0.46 eV, at a point near k = (0.46, 0, 0.04). Spin–orbit coupling, which is left out, may narrow or close this gap. In our tests on 207 iodides, pooled over methods from PBE and r²SCAN to hybrids and G₀W₀, it took 0.2 eV off the gap in the median, and up to 0.5. Here k is in the reciprocal axes of the conventional cell.", "These runs have the PAW file I_sv_GW, which has I's 4s, 4p and 4d shells in the valence, though most of our runs in VASP freeze those."]}, "run_times": {"this_calculation": ["VASP, rev-vdW-DF2 single point, 2 runs (10 atoms): 2.2 min (16 k-points, spin-polarised, light settings) and 9.5 min (4×4×4 k-mesh) on 16 vCPUs.", "The learned potential PET-OMat, finite-difference Hessian to precondition DFT's relaxation, 2 runs (10 atoms): 8 to 10 s each on 4 vCPUs.", "VASP, rev-vdW-DF2 relaxation, 2 runs (10 atoms): 11 min (75 k-points, 3 steps) and 12 min (3×3×3 k-mesh, 4 steps) on 16 vCPUs (AMD EPYC).", "VASP, rev-vdW-DF2 single point with band energies (10 atoms, 75 k-points, bands at 149 k-points): 23 min on 16 vCPUs (Intel Xeon).", "Together these used 15 vCPU-hours."]}}